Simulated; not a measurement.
{"formula": "Cu2InAlTe4", "space_group": "I-4", "property": "band gap under pressure", "method": {"name": "r²SCAN+rVV10, from cells of slightly less and more volume with the shape and atoms relaxed, at 0 K", "program": "dft", "known_error": "In our tests of r²SCAN on nine mostly stiff crystals without moments, the gap's dE/d ln V was on average 1.0 eV from the measured one and its dE/dP 7 meV per GPa, though a soft crystal's error per GPa can be many times that."}, "notes": ["The slopes leave out spin–orbit coupling, which can change them.", "The remaining notes are on the crystal's structure and ground state.", "r²SCAN+rVV10 puts Cu's and Ag's filled d levels too high, so such a compound's gap is typically 0.6 to 1.1 eV too narrow, and can close.", "With spin–orbit coupling a gap in r²SCAN+rVV10 is usually too narrow, so it needn't be nearer the real one than the gap without."], "structure": {"cell": {"a": 6.106, "c": 12.182}, "sites": [["Cu", "2a", 0, 0, 0], ["Cu", "2c", 0, 0.5, 0.25], ["In", "2b", 0, 0, 0.5], ["Al", "2d", 0, 0.5, 0.75], ["Te", "8g", 0.2286, 0.2372, 0.1304]], "relaxed_in": "r²SCAN+rVV10", "starting_structure": "a calculated one, made by putting other elements into a structure from the Materials Project or the Crystallography Open Database and relaxing it with the learned potential PET-OMat"}, "values": {"gap_slope_with_pressure_meV_per_GPa": 66.8, "gap_slope_with_log_volume_eV": -3.69, "least_direct_gap_slope_with_log_volume_eV": -3.83, "hydrostatic_bulk_modulus_GPa": 55.3}, "ground_state": {"method": "r²SCAN+rVV10", "program": "dft", "energy_above_hull_meV_per_atom": 3, "band_gap_eV": 0.98, "band_gap_with_spin_orbit_eV": 0.81, "magnetic_order": "none"}, "notes_on_the_results": {"notes": ["With 2% less and more volume (steps of 0.02 in ln V), and the shape and atoms relaxed, the pressure changes by +1.16 and −1.05 GPa, which is a bulk modulus of 55.3 GPa. Each 1% of volume changes a by 0.33% and c by 0.33%.", "The r²SCAN+rVV10 gap changes by +71 meV when squeezed and by −77 meV when stretched, so dE/d ln V is −3.69 eV and dE/dP is 66.8 meV per GPa.", "The least direct gap changes by +76 meV when squeezed and by −77 meV when stretched, so its dE/d ln V is −3.83 eV and its dE/dP is 69.2 meV per GPa."]}, "run_times": {"this_property": ["r²SCAN+rVV10 relaxation in a fixed cell, 5 runs (8 atoms, 200 k-points): from 27 s (1 step) to 81 s (4 steps) on 16 vCPUs, summing to 4.1 min.", "r²SCAN+rVV10 single point with band energies, 3 runs (8 atoms, bands at 37 k-points): from 20 s (4×4×4 k-mesh) to 39 s (5×5×5 k-mesh) on 4 vCPUs (AMD EPYC), summing to 94 s.", "Together these used 72 vCPU-minutes."]}}